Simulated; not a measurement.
{"formula": "Al2Ge2O7", "space_group": "P2_1/c", "property": "Bader charges", "method": {"name": "r²SCAN, with Bader's analysis of the density", "program": "our DFT code", "known_error": "In our tests on over 100 crystals, our DFT code's and VASP's mean charges of an element differed by 0.01 e in the median, and by about 0.3 e at most, in perchlorates, where our DFT code's match a calculation with all the electrons."}, "notes": ["Sites are numbered by element in the order of the structure's list, and are given only where an element's atoms differ by 0.05 e or more.", "A Bader charge is not an oxidation state: in a salt it's usually smaller, and in an alloy it also counts how the atoms share the space.", "Our own script averages the atoms' charges, and gives any maximum of the density on a bond between two like atoms of a non-metal or metalloid to those atoms.", "The remaining notes are on the crystal's structure and ground state.", "The gap in r²SCAN is typically 20 to 30% too narrow, by our tests."], "structure": {"cell": {"a": 4.972, "b": 9.604, "c": 5.405, "beta": 104.47}, "sites": [["Al", "4e", 0.335, 0.1912, 0.6622], ["Ge", "4e", 0.1613, 0.6017, 0.3199], ["O", "2a", 0, 0, 0], ["O", "4e", 0.1016, 0.2194, 0.3303], ["O", "4e", 0.3067, 0.0092, 0.6436], ["O", "4e", 0.4306, 0.7113, 0.4969]], "relaxed_in": "r²SCAN", "starting_structure": "a calculated one from the Alexandria database"}, "values": {"mean_charges_e": {"Al": 2.59, "Ge": 2.56, "O": -1.47}, "charges_of_unlike_sites_e": {"O1": -1.36, "O2": -1.51, "O3": -1.44, "O4": -1.52}, "mean_basin_volumes_Å3": {"Al": 3.5, "Ge": 7.2, "O": 14.8}}, "ground_state": {"method": "r²SCAN", "program": "our DFT code", "energy_above_hull_meV_per_atom": 73, "magnetic_order": "none"}, "notes_on_the_results": {"notes": ["The remaining notes are on the crystal's structure and ground state.", "Another structure of this formula, a measured one (COD 1001676) in space group C2/c, lies 45 meV per atom below the crystal."]}, "run_times": {"this_property": ["Our DFT code, r²SCAN single point with Bader charges (22 atoms, 168 k-points): 11 s on 16 vCPUs (AMD EPYC)."]}}